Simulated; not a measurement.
{"reaction": "[Mn(NH₃)₄(H₂O)₂]²⁺ + NH₃ ⇌ [Mn(NH₃)₅(H₂O)]²⁺ + H₂O", "what": "Binding of NH₃, to give Mn(II) with 5 × ammonia, at a net charge of +2", "ligand": {"name": "ammonia", "as_a_neutral_molecule": "NH₃", "SMILES_without_its_movable_protons,_and_with_its_donors_numbered": "[NH3:1]"}, "about": "An equilibrium in water at 25 °C and infinite dilution, of the sort that decides what wet etches, cleans and polishes dissolve and keep in solution. A complex here has one central atom, and is given in its lowest form found, with whatever number of bound waters that has. Ions and ligands are crossed to fill series, so many of these species would really precipitate, polymerise or react further, or form too slowly to be seen, and none of that is considered.", "series": ["Binding of NH₃, to give M(II) with 5 × ammonia, at a net charge of +2", "Binding of L, with a charge of 0, to give Mn(II) with 5 × L, at a net charge of +2", "Binding of NH₃, to give Mn(II) with n × ammonia, at a net charge of +2"], "method": {"solvent": "There are two models of the water, both inside a continuum. The fuller one gives each solute 12 explicit outer waters, beyond any that are bound to its centre. The other has no outer waters. The continuum has no hydrogen bonds, and hydrates small or highly charged ions too weakly, so without outer waters a reaction that neutralises charge is often too favourable by many powers of ten.", "structures": "The learned potential OrbMol-v2, with a cheap continuum and corrections from DFT, searched the number of bound waters, the donors, the protons' places, the shape and the conformation. The lowest forms were then relaxed in B3LYP-D4 by PySCF, in C-PCM water with SMD's radii, with def2-SVP on H to F, def2-TZVP on heavier atoms (less the main groups' f functions), and diffuse functions on N, chalcogens and halogens. They were ranked by their free energy in ωB97M-V, the main method, less 8 kJ/mol for each bound water, which is our estimate of its gain from outer waters. The lowest was given outer waters, as were any close second and any likely form with one or two more bound waters, which may last only among outer ones. The lowest of those was then taken, by that method and the potential's vibrations, or by DFT's own where those were in doubt. It's used in every method. The model with no outer waters uses the form from which that cluster was begun, which needn't be its own lowest. Except under its clusters, a species is described below as it is with no outer waters.", "outer_waters": "The learned potential searched about 250 arrangements of the outer waters on that form, and B3LYP-D4 relaxed the whole of the likeliest cluster in which the solute keeps its protons and ligands. Its vibrations are from one-sided differences of DFT's forces, less the potential's estimate of their anharmonic error. A solute X has the chemical potential of X(H₂O)₁₂, less that of (H₂O)₁₂ at a twelfth of the liquid's concentration. One minimum so stands for the liquid's many arrangements. Bound waters may come off as it relaxes, which leaves more than 12 outer ones, and those further ones are subtracted at water's own chemical potential. The solute's conformation isn't searched again among the waters, so it may keep an inner hydrogen bond that they would really open. A free ligand, or an ion with only water's ligands, usually has the mean of two or three independent searches. Any CCSD(T) value with outer waters is ωB97M-V's, plus what CCSD(T) changes in the reaction without them, in which each proton is for this counted as H₃O⁺ less H₂O. There is none if a species has another form among the waters.", "free_energies": "All methods share the terms for nuclear motion: a rigid rotor with B3LYP-D4's unscaled harmonic vibrations, from differences of its forces, with Grimme's free-rotor entropy for modes under about 100 cm⁻¹. Small imaginary wavenumbers, which waters' nearly free turns often give, count as real. The terms include the spin's multiplicity and the symmetry number, which for a complex and its clusters is that of its donors on the nearest ideal polyhedron, halved if it's chiral and its ligand isn't. A linear complex has the whole molecule's, if that is larger. Other forms, conformers and orbital degeneracy aren't counted. Solutes are at 1 mol/L, and water is the pure liquid.", "energies": "Final energies are single points by PySCF, in the def2-TZVPD basis with density fitting, in SMD's continuum of water at 25 °C, with SMD18's radii for Br and I and at least 2 Å for each metal. Elements past Kr have def2's scalar-relativistic core potentials, and there is no other relativity, no spin–orbit coupling and no counterpoise correction. The second continuum is C-PCM, with 1.2 times the van der Waals radii (1.32 Å for H, and at least 2.4 Å for metals) and no surface tensions. The values in a vacuum are on the same structures. There most ions with two or more negative charges don't bind their last electrons, which only the basis holds in. Open shells are unrestricted. Several fillings of the centre's open shell were tried where its levels lie close.", "water": "With outer waters, a water molecule's chemical potential is the step from (H₂O)₁₂ to (H₂O)₁₃, by the means of about 16 searches of each. Without them, it's that of one molecule in the continuum, at 55.34 mol/L.", "properties": "Charges, spins and Wiberg's bond orders are of ωB97M-V's orbitals in SMD, in intrinsic atomic orbitals that are built on the free atoms' Hartree–Fock orbitals. The frontier levels are that calculation's too, where the lowest empty one is often a diffuse state, and the dipole is about the centre of mass.", "tests": "Of 464 species that were searched again with twice the starts, 13 came out over 14 kJ/mol lower with outer waters, which is 2.5 powers of ten in a constant, and 13 as much higher. The largest fall was 25 kJ/mol. Of 925 searches of outer waters on ions that had several, 1 ended over 25 kJ/mol above their middle one, or the lower of two. Such a stray is left out, but wouldn't be noticed in a complex with a ligand, which nearly always has only one. In 189 reactions with no outer waters, ωB97M-V/def2-QZVPPD was 2.9 kJ/mol from the main method on average (4.2% of their free energies' mean size). In 189 reactions with no outer waters, ωB97M-V by Psi4 was 0.9 kJ/mol from the main method on average (1.3% of their free energies' mean size).", "runs": "The runs below include those on rival forms, whose warnings needn't apply to the forms that are used."}, "results": [{"model": "with 12 outer waters", "equation": "[Mn(NH₃)₄(H₂O)₂]²⁺ + NH₃ ⇌ [Mn(NH₃)₅(H₂O)]²⁺ + H₂O", "known_error": "Against 553 binding constants that were measured, or follow from measured constants, ωB97M-V's values with 12 outer waters were 2.5 powers of ten off on average (50% of their mean size), with a mean error of +1.8. The other methods' average misses were: PBE0-D3(BJ) 3.3, r²SCAN-D4 2.9, CCSD(T) 2.5 (on 131). Between like-charged cases that differ only in the ion or the ligand, the 2741 changes were off by 67% of their measured mean size, and 92% of the 1754 of a power of ten or more had the right sign. Within one oxidation state, the 2708 changes were off by 67% of their measured mean size, and 92% of the 1736 of a power of ten or more had the right sign. The check of ωB97M-V, whose marks were 2 powers of ten, 50% and 85%, was missed. For the 270 with a ligand that we class, like this one, as binding by one donor, the mean error was +0.3, with a standard deviation of 1.9. For the 78 with this case's charges, the mean error was +2.4, with a standard deviation of 1.8. For the 22 with this ion, the mean error was +1.9, with a standard deviation of 3.3. For the 23 with this ligand, the mean error was +1.3, with a standard deviation of 1.1.", "scatter": "Independent searches of one solute's outer waters scatter by about 6 kJ/mol, which here is a standard deviation of about 1.5 in the value.", "log₁₀ K of binding": {"ωB97M-V": 0.4, "PBE0-D3(BJ)": 0.8, "r²SCAN-D4": 0.0}, "agreement": "The 3 methods agree in sign, and span 0.8. They share the structures and the model of the water, whose errors aren't in that spread."}, {"model": "with no outer waters", "equation": "[Mn(NH₃)₄(H₂O)₂]²⁺ + NH₃ ⇌ [Mn(NH₃)₅(H₂O)]²⁺ + H₂O", "known_error": "Against 553 binding constants that were measured, or follow from measured constants, ωB97M-V's values with no outer waters were 9.3 powers of ten off on average (185% of their mean size), with a mean error of +9.3. The other methods' average misses were: PBE0-D3(BJ) 10.0, r²SCAN-D4 10.1, LC-ωPBE-D3(BJ) 10.4, CCSD(T) 9.1 (on 188). Between like-charged cases that differ only in the ion or the ligand, the 2741 changes were off by 121% of their measured mean size, and 93% of the 1754 of a power of ten or more had the right sign. Within one oxidation state, the 2708 changes were off by 120% of their measured mean size, and 93% of the 1736 of a power of ten or more had the right sign. The check of ωB97M-V, whose marks were 2 powers of ten, 50% and 85%, was missed. For the 270 with a ligand that we class, like this one, as binding by one donor, the mean error was +6.9, with a standard deviation of 5.1. For the 78 with this case's charges, the mean error was +4.3, with a standard deviation of 3.5. For the 22 with this ion, the mean error was +7.7, with a standard deviation of 5.3. For the 23 with this ligand, the mean error was +3.0, with a standard deviation of 1.5.", "log₁₀ K of binding": {"ωB97M-V": 2.4, "PBE0-D3(BJ)": 2.8, "r²SCAN-D4": 2.4, "LC-ωPBE-D3(BJ)": 3.0}, "agreement": "The 4 methods agree in sign, and span 0.6, or 25% of ωB97M-V's value. They share the structures and the model of the water, whose errors aren't in that spread.", "in_another_continuum": {"ωB97M-V in C-PCM": 2.2}}], "free_energy's_parts_kJ_per_mol": {"ωB97M-V energy in a vacuum": -31.9, "ωB97M-V SMD solvation": 7.5, "B3LYP-D4 nuclear motion, with spin and symmetry": 10.9, "total with no outer waters": -13.4, "ωB97M-V change to the model with outer waters": 11.0, "total with 12 outer waters": -2.4}, "species": [{"species": "[Mn(NH₃)₄(H₂O)₂]²⁺", "spin": "sextet", "spins_tried": ["sextet"], "ωB97M-V_⟨S²⟩": 8.752, "coordination_number": 6, "shape": "octahedral", "opposite_each_other": ["H₂O and NH₃", "H₂O and NH₃", "NH₃ and NH₃"], "bonds_to_the_centre": [{"donor": "NH₃", "B3LYP-D4_lengths_Å": [2.257, 2.26, 2.261, 2.262], "ωB97M-V_bond_orders": [0.19, 0.19, 0.19, 0.18]}, {"donor": "H₂O", "B3LYP-D4_lengths_Å": [2.321, 2.326], "ωB97M-V_bond_orders": [0.12, 0.12]}], "ωB97M-V_charges_e": {"Mn": 1.42, "NH₃, on average": 0.11, "H₂O, on average": 0.07}, "ωB97M-V_spin_on_the_centre": 4.81, "most_positive_proton": {"on": "O", "ωB97M-V_charge_e": 0.427, "B3LYP-D4_bond_length_Å": 0.97}, "ωB97M-V_levels_eV": {"highest filled": -8.68, "lowest empty": 0.507}, "ωB97M-V_dipole_D": 2.85, "ωB97M-V_SMD_solvation_energy_kJ_per_mol": -800.7, "B3LYP-D4_zero_point_energy_kJ_per_mol": 516.5, "symmetry_number": 2, "searched": {"relaxations by the learned potential": 440, "constitutions ranked by DFT": 12, "forms that DFT began to relax": 10}, "other_forms": [{"form": "[Mn(NH₃)₄(H₂O)]²⁺", "spin": "sextet", "shape": "trigonal bipyramidal", "donors": {"NH₃": 4, "H₂O": 1}, "free_energy_above_it_with_no_outer_waters_kJ_per_mol": {"ωB97M-V": 4.2, "PBE0-D3(BJ)": -0.5, "r²SCAN-D4": 2.7, "LC-ωPBE-D3(BJ)": -2.4}}, {"form": "[Mn(NH₃)₄]²⁺", "spin": "sextet", "shape": "tetrahedral", "donors": {"NH₃": 4}, "free_energy_above_it_with_no_outer_waters_kJ_per_mol": {"ωB97M-V": 15.1, "PBE0-D3(BJ)": 6.4, "r²SCAN-D4": 13.8, "LC-ωPBE-D3(BJ)": 2.3}}], "its_clusters_with_outer_waters": [{"hydrogen_bonds_given_to_the_outer_waters": 6, "hydrogen_bonds_taken_from_them": 1, "ωB97M-V_charge_on_them_e": 0.29, "B3LYP-D4_bonds_to_the_centre_Å": {"NH₃": [2.258, 2.268, 2.276, 2.277], "H₂O": [2.296, 2.315]}, "ωB97M-V_chemical_potential_less_that_with_no_outer_waters_kJ_per_mol": 4.1}]}, {"species": "NH₃", "spin": "singlet", "most_positive_proton": {"on": "N", "ωB97M-V_charge_e": 0.304, "B3LYP-D4_bond_length_Å": 1.023}, "ωB97M-V_most_negative_donor's_charge_e": -0.91, "ωB97M-V_levels_eV": {"highest filled": -10.225, "lowest empty": 1.528}, "ωB97M-V_dipole_D": 2.06, "ωB97M-V_SMD_solvation_energy_kJ_per_mol": -13.8, "B3LYP-D4_zero_point_energy_kJ_per_mol": 88.7, "symmetry_number": 3, "searched": {"relaxations by the learned potential": 88, "constitutions ranked by DFT": 1, "forms that DFT began to relax": 1}, "its_clusters_with_outer_waters": [{"hydrogen_bonds_given_to_the_outer_waters": 0, "hydrogen_bonds_taken_from_them": 1, "ωB97M-V_charge_on_them_e": -0.11, "ωB97M-V_chemical_potential_less_that_with_no_outer_waters_kJ_per_mol": 13.4}, {"hydrogen_bonds_given_to_the_outer_waters": 0, "hydrogen_bonds_taken_from_them": 1, "ωB97M-V_charge_on_them_e": -0.12, "ωB97M-V_chemical_potential_less_that_with_no_outer_waters_kJ_per_mol": 7.4}, {"hydrogen_bonds_given_to_the_outer_waters": 1, "hydrogen_bonds_taken_from_them": 1, "ωB97M-V_charge_on_them_e": -0.1, "ωB97M-V_chemical_potential_less_that_with_no_outer_waters_kJ_per_mol": 12.0}]}, {"species": "[Mn(NH₃)₅(H₂O)]²⁺", "spin": "sextet", "spins_tried": ["sextet"], "ωB97M-V_⟨S²⟩": 8.752, "coordination_number": 6, "shape": "octahedral", "opposite_each_other": ["H₂O and NH₃", "NH₃ and NH₃", "NH₃ and NH₃"], "bonds_to_the_centre": [{"donor": "NH₃", "B3LYP-D4_lengths_Å": [2.273, 2.282, 2.282, 2.285, 2.286], "ωB97M-V_bond_orders": [0.18, 0.18, 0.18, 0.17, 0.17]}, {"donor": "H₂O", "B3LYP-D4_lengths_Å": [2.36], "ωB97M-V_bond_orders": [0.11]}], "ωB97M-V_charges_e": {"Mn": 1.41, "NH₃, on average": 0.1, "H₂O": 0.06}, "ωB97M-V_spin_on_the_centre": 4.8, "most_positive_proton": {"on": "O", "ωB97M-V_charge_e": 0.425, "B3LYP-D4_bond_length_Å": 0.97}, "ωB97M-V_levels_eV": {"highest filled": -8.39, "lowest empty": 0.57}, "ωB97M-V_dipole_D": 1.9, "ωB97M-V_SMD_solvation_energy_kJ_per_mol": -776.2, "B3LYP-D4_zero_point_energy_kJ_per_mol": 550.7, "symmetry_number": 4, "searched": {"relaxations by the learned potential": 440, "constitutions ranked by DFT": 5, "forms that DFT began to relax": 7}, "other_forms": [{"form": "[Mn(NH₃)₅]²⁺", "spin": "sextet", "shape": "trigonal bipyramidal", "donors": {"NH₃": 5}, "free_energy_above_it_with_no_outer_waters_kJ_per_mol": {"ωB97M-V": 9.4, "PBE0-D3(BJ)": 4.4, "r²SCAN-D4": 7.6, "LC-ωPBE-D3(BJ)": 2.9}}], "B3LYP-D4_harmonic_wavenumbers_cm⁻¹": "13i 19 26 36 42 59 72 84 87 107 113 113 118 133 138 193 227 284 304 308 316 322 426 428 432 447 456 481 482 486 494 502 519 1161 1164 1166 1166 1168 1587 1587 1588 1589 1589 1590 1590 1590 1591 1591 1593 3450 3450 3450 3451 3452 3562 3562 3563 3564 3564 3564 3565 3565 3565 3566 3760 3836", "B3LYP-D4_atoms_Å": "Mn 0.000 0.000 0.000; N 0.682 1.665 1.403; H 1.069 1.312 2.282; H 1.413 2.245 0.981; H -0.076 2.303 1.658; N 1.537 -1.416 0.922; H 1.817 -2.166 0.285; H 1.185 -1.873 1.767; H 2.399 -0.935 1.194; N -0.992 -1.727 -1.114; H -0.643 -2.646 -0.827; H -2.006 -1.750 -0.979; H -0.840 -1.666 -2.124; N 1.459 0.496 -1.670; H 1.840 -0.344 -2.114; H 2.265 1.031 -1.335; H 1.038 1.052 -2.419; N -1.588 1.401 -0.861; H -2.459 1.364 -0.326; H -1.294 2.381 -0.864; H -1.834 1.171 -1.827; O -1.498 -0.540 1.741; H -1.770 -1.471 1.788; H -1.194 -0.328 2.638", "its_clusters_with_outer_waters": [{"hydrogen_bonds_given_to_the_outer_waters": 6, "hydrogen_bonds_taken_from_them": 1, "ωB97M-V_charge_on_them_e": 0.22, "B3LYP-D4_bonds_to_the_centre_Å": {"NH₃": [2.274, 2.282, 2.283, 2.29, 2.301], "H₂O": [2.33]}, "ωB97M-V_chemical_potential_less_that_with_no_outer_waters_kJ_per_mol": 17.0}], "the_first_cluster's_B3LYP-D4_atoms_Å": "Mn 0.000 0.000 0.000; N 0.745 1.963 0.895; H 0.376 2.113 1.836; H 1.768 2.002 0.972; H 0.461 2.775 0.343; N 1.728 -1.179 0.933; H 1.392 -2.053 1.342; H 2.194 -0.665 1.683; H 2.453 -1.440 0.263; N -0.938 -1.943 -0.744; H -1.429 -2.452 -0.006; H -1.606 -1.811 -1.505; H -0.200 -2.566 -1.092; N 1.105 0.305 -1.964; H 0.984 -0.491 -2.595; H 2.116 0.417 -1.827; H 0.783 1.129 -2.477; N -1.863 1.134 -0.734; H -2.551 1.223 0.022; H -1.655 2.082 -1.055; H -2.339 0.665 -1.508; O -1.055 -0.393 2.040; H -1.123 -1.370 2.175; H -0.461 -0.090 2.773; O 1.715 -5.691 -3.235; H 2.458 -6.286 -3.046; H 1.857 -5.414 -4.154; O 0.452 -2.453 4.755; H -0.040 -2.678 5.558; H -0.117 -2.754 4.006; O -0.283 1.924 5.973; H 0.274 2.711 6.078; H -1.160 2.276 5.751; O 3.962 -2.262 -1.372; H 4.580 -2.624 -0.720; H 4.049 -1.278 -1.296; O 3.806 1.678 1.188; H 4.451 2.374 1.380; H 3.676 1.191 2.042; O -0.986 -3.095 2.491; H -1.790 -3.632 2.562; H -0.364 -3.606 1.906; O 0.678 0.177 4.062; H 0.334 0.795 4.750; H 0.596 -0.735 4.440; O 1.537 -3.574 -1.434; H 2.398 -3.093 -1.421; H 1.643 -4.302 -2.087; O 0.764 -4.493 0.993; H 1.085 -4.156 0.115; H 1.564 -4.707 1.495; O 4.076 0.453 -1.220; H 4.839 0.854 -1.661; H 4.033 0.875 -0.324; O 3.335 0.439 3.546; H 3.710 -0.443 3.687; H 2.369 0.351 3.758; O -3.482 0.896 2.018; H -2.612 0.434 2.096; H -3.396 1.681 2.578"}], "run_times": ["a search by a learned potential (OrbMol-v2, with a cheap continuum), with single points by B3LYP-D4 in C-PCM water in PySCF, 2 runs (24 to 26 atoms): 157 to 198 s each on 16 vCPUs (AMD EPYC).", "relaxation of the likeliest forms by B3LYP-D4 in C-PCM water, in PySCF, 4 runs (20 to 26 atoms): 39 to 607 s each on 8 vCPUs (AMD EPYC).", "a search by a learned potential (OrbMol-v2, with a cheap continuum), with single points and forces by B3LYP-D4 in C-PCM water in PySCF, 2 runs (24 to 26 atoms): 162 to 224 s each on 16 vCPUs (AMD EPYC).", "a search by a learned potential (OrbMol-v2, with a cheap continuum), with single points by B3LYP-D4 in C-PCM water in PySCF, 2 runs (3 to 4 atoms): 18 to 19 s each on 8 vCPUs (AMD EPYC, Intel Xeon).", "relaxation of the likeliest forms by B3LYP-D4 in C-PCM water, in PySCF, 2 runs (3 to 4 atoms): 17 to 23 s each on 4 vCPUs (AMD EPYC).", "vibrations by B3LYP-D4 in C-PCM water, in PySCF, 2 runs (3 to 4 atoms): 5 to 7 s each on 4 vCPUs (AMD EPYC).", "def2-TZVPD single points in PySCF, in four functionals in SMD water, and in ωB97M-V also in C-PCM and a vacuum, 8 runs (3 to 24 atoms): 11 to 674 s each on 4 vCPUs (AMD EPYC).", "vibrations by B3LYP-D4 in C-PCM water, in PySCF, 5 runs (17 to 24 atoms): 214 to 485 s each on 16 vCPUs (AMD EPYC).", "a search of outer waters by a learned potential (OrbMol-v2, with a cheap continuum), 5 runs (40 to 60 atoms): 514 to 1,140 s each on 32 vCPUs (AMD EPYC, Intel Xeon).", "relaxation with outer waters by B3LYP-D4 in C-PCM water, in PySCF, 5 runs (40 to 60 atoms): 252 to 1,427 s each on 16 vCPUs (AMD EPYC).", "vibrations with outer waters by B3LYP-D4 in C-PCM water, in PySCF, 11 runs (40 to 60 atoms): 763 to 1,945 s each on 32 vCPUs (AMD EPYC, Intel Xeon).", "def2-TZVPD single points in PySCF, in three functionals in SMD water, 2 runs (59 to 60 atoms): 1,482 to 2,456 s each on 16 vCPUs (AMD EPYC, Intel Xeon).", "def2-TZVPD single points in PySCF, in three functionals in SMD water, 3 runs (40 atoms): 663 to 699 s each on 8 vCPUs (AMD EPYC)."]}